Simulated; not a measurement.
{"formula": "YPd6In5", "space_group": "Cmmm", "property": "electric field gradients and quadrupole couplings", "method": {"name": "r²SCAN", "program": "our DFT code", "known_error": "In our tests on 74 crystals, 83 quadrupole couplings of various elements lay typically 10% from the measured ones, and within 25% four times in five, though small ones can be far off."}, "notes": ["The gradients are for atoms at rest. Vzz is the tensor's principal value of largest size. A coupling is the size of eQVzz/h, for the isotope's tabulated quadrupole moment Q (Stone, IAEA, INDC(NDS)-0833, 2021). A site's number counts its element's sites in the structure's order.", "Spin–orbit coupling is left out, which can move the gradients at and beside In. In our tests it moved some heavy elements' by next to nothing, and Bi's in Bi₂Se₃ by over half."], "caution": "Some of these results are doubtful; see the notes after them.", "values": {"sites": {"Y": {"Vzz_1e21_V_per_m2": 1.51, "asymmetry": 0.8}, "Pd1": {"Vzz_1e21_V_per_m2": 2.4, "asymmetry": 0.04, "isotope": "105Pd", "quadrupole_coupling_size_MHz": 38.3, "highest_NQR_line_MHz": 11.5}, "Pd2": {"Vzz_1e21_V_per_m2": 3.12, "asymmetry": 0.07, "isotope": "105Pd", "quadrupole_coupling_size_MHz": 49.8, "highest_NQR_line_MHz": 14.9}, "In1": {"Vzz_1e21_V_per_m2": -7.3, "asymmetry": 0.46, "Vzz_axis": "along c", "isotope": "115In", "quadrupole_coupling_size_MHz": 136, "highest_NQR_line_MHz": 22.3}, "In2": {"Vzz_1e21_V_per_m2": 3.34, "asymmetry": 0.6, "Vzz_axis": "along c", "isotope": "115In", "quadrupole_coupling_size_MHz": 62.3, "highest_NQR_line_MHz": 10.1}, "In3": {"Vzz_1e21_V_per_m2": -2.18, "asymmetry": 0.23, "Vzz_axis": "along b", "isotope": "115In", "quadrupole_coupling_size_MHz": 40.7, "highest_NQR_line_MHz": 6.75}}}, "structure": {"cell": {"a": 4.681, "b": 13.96, "c": 6.626}, "sites": [["Y", "2a", 0, 0, 0], ["Pd", "4l", 0, 0.5, 0.2617], ["Pd", "8n", 0, 0.1724, 0.2565], ["In", "2d", 0, 0, 0.5], ["In", "4i", 0, 0.3344, 0], ["In", "4j", 0, 0.3364, 0.5]], "relaxed_in": "r²SCAN", "starting_structure": "a calculated one from the Alexandria database"}, "ground_state": {"method": "r²SCAN", "program": "our DFT code", "energy_above_hull_meV_per_atom": 18, "magnetic_order": "none"}, "notes_on_the_results": {"notes": ["At In2, a coarser mesh of k-points changes the gradient by 5%.", "At In3, a coarser mesh of k-points changes the gradient by 5%.", "By Löwdin's projections, In1's p orbital along the axis of Vzz holds 0.87 electrons, and the two across it 0.70 each on average; In2's p orbital along the axis of Vzz holds 0.70 electrons, and the two across it 0.77 each on average; In3's p orbital along the axis of Vzz holds 0.74 electrons, and the two across it 0.71 each on average. These counts move charge from anions to cations, so they compare only between sites with like neighbours, and to about 0.03 electron. In our tests an imbalance of under 0.2 electron followed the gradient poorly.", "The gradient at Pd1 and Pd2 is what is left of large parts that cancel. In our repeats of gradients over 0.3 × 10²¹ V/m² that passed our other checks, our DFT code's and VASP's sizes differed by over a quarter at 3 of 36 sites of Pd and 12 of 55 of Pt.", "At Y, Pd1 and Pd2, a coarser mesh of k-points may change the gradient by up to a quarter, or by 0.04 × 10²¹ V/m² where it is small."]}, "run_times": {"this_property": ["Our DFT code, r²SCAN single point with electric field gradients, 2 runs (12 atoms): 13 s (432 k-points) and 21 s (900 k-points) on 16 vCPUs (AMD EPYC).", "Our DFT code, r²SCAN single point (12 atoms, 432 k-points): 16 s on 16 vCPUs (AMD EPYC).", "Together these used 13 vCPU-minutes."]}}